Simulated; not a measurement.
{"formula": "Cs3CoI5", "space_group": "Pnma", "property": "altermagnetism and spin splitting", "method": {"name": "r²SCAN+U+rVV10 (U = 2.3 eV on Co)", "program": "dft", "known_error": "Its classing of a given order agreed with a second analysis for all 137 antiferromagnets in our tests, so it is as sure as the calculated order and structure."}, "notes": ["The values leave out spin–orbit coupling.", "The remaining notes are on the crystal's structure and ground state.", "In our tests on five chlorides and bromides, the gap in r²SCAN with a U was up to 1.5 eV too narrow.", "With spin–orbit coupling a gap in r²SCAN+U+rVV10 is usually too narrow, so it needn't be nearer the real one than the gap without.", "r²SCAN+U+rVV10 can choose the wrong magnetic order, or give one to a crystal that really has none."], "caution": "The crystal's structure or ground state is in some doubt; see the notes after the results.", "values": {"is_altermagnet": false, "largest_spin_moment_within_a_sphere_μB": 2.58, "best_other_order_less_best_altermagnet_meV_per_magnetic_atom": -1.3}, "structure": {"cell": {"a": 9.863, "b": 11.608, "c": 14.484}, "sites": [["Cs", "4c", 0.0842, 0.25, 0.0469], ["Cs", "8d", 0.0784, 0.0129, 0.3267], ["Co", "4c", 0.1876, 0.25, 0.6051], ["I", "4c", 0.1396, 0.25, 0.7821], ["I", "4c", 0.3258, 0.25, 0.264], ["I", "4c", 0.4652, 0.25, 0.9921], ["I", "8d", 0.1913, 0.5578, 0.0629]], "relaxed_in": "r²SCAN+U+rVV10 (U = 2.3 eV on Co)", "starting_structure": "a measured one from the Crystallography Open Database"}, "ground_state": {"method": "r²SCAN+U+rVV10", "program": "dft", "energy_above_hull_meV_per_atom": 0, "magnetic_order": "antiferromagnetic"}, "notes_on_the_results": {"notes": ["In the calculated order, spins are parallel out to 6.48 Å, and opposed in all of the Co–Co pairs at 7.53 Å and in all at 9.00 Å. The real crystal's pattern can be another.", "It isn't an altermagnet, since an inversion takes one spin's atoms to the other's, which makes the two spins' bands the same at every k-point. Of the orders that were searched, the best altermagnet lies 1.3 meV per Co higher. That compares the best order of each sort on the structure and k-points of the search's rougher runs, and so leaves out what each gains by relaxing.", "The remaining notes are on the crystal's structure and ground state.", "The ground state's band edges weren't searched for again with spin–orbit coupling, so its gap with that may be too wide."]}}